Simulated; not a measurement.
{"formula": "Ti2NiGa", "space_group": "P4/mmm", "property": "orbital make-up of the electronic states", "method": {"name": "r²SCAN, with Löwdin's projections of the states", "program": "our DFT code", "known_error": "In our tests on 61 crystals, our DFT code and VASP agreed within 0.05 eV on a centre and 1 point on a share nine times in ten, but another choice of orbitals often changes a share by 10 to 60% of itself, and typically moves a centre by 0.1 eV, or by 0.3 for an early metal's d and 0.7 for a metal's p."}, "notes": ["Our DFT code projects the states on free atoms' orbitals, made orthogonal by Löwdin's method, and our own script averages over energy, so counts and shares are approximate.", "A shell's centre is the mean energy of the middle 80% of its filled states, over all its element's atoms, and its marks are the means around their 10% and 90% points. Its count includes its share of the bonds, so a formally empty shell has one too.", "Energies are from the Fermi level, and states are counted down to −12 eV, or −17 for Ti 3d, Ga 4s and Ga 4p. A shell may have gaps between its marks, so its centre is a mean and needn't be a level. Weight in a distant band can pull a mark far out, and the centre too.", "Densities of states are of both spins, and are converged to about 5%, except beside narrow peaks and in dips. Those at the Fermi level are averaged over about 0.1 eV, so beside a steep edge they take in its tail.", "The rest of the states lies in shells that aren't named, such as most elements' outer s, or in no orbital, as between the atoms. Most metals' empty p shells aren't projected on, so their neighbours' counts and shares take in part of that weight.", "The remaining notes are on the crystal's structure and ground state.", "r²SCAN can give a metal moments that are too large, or that the real one lacks, and can choose the wrong order."], "caution": "The crystal's structure or ground state is in some doubt; see the notes after the results.", "structure": {"cell": {"a": 2.756, "c": 7.598}, "sites": [["Ti", "2g", 0, 0, 0.2297], ["Ni", "1c", 0.5, 0.5, 0], ["Ga", "1d", 0.5, 0.5, 0.5]], "relaxed_in": "r²SCAN", "starting_structure": "a calculated one from the Alexandria database"}, "values": {"filled_shells": {"Ti 3d": {"electrons_per_atom": 3.0, "centre_eV": -1.83, "lower_mark_eV": -4.2, "upper_mark_eV": -0.3}, "Ni 3d": {"electrons_per_atom": 8.8, "centre_eV": -2.39, "lower_mark_eV": -3.4, "upper_mark_eV": -1.2}, "Ga 4s": {"electrons_per_atom": 1.1, "centre_eV": -6.94, "lower_mark_eV": -9.8, "upper_mark_eV": -3.0}, "Ga 4p": {"electrons_per_atom": 2.5, "centre_eV": -3.31, "lower_mark_eV": -7.7, "upper_mark_eV": -1.0}}, "states_at_the_fermi_level_per_eV_per_atom": 0.52, "mean_states_per_eV_per_atom_in_ranges_from_the_fermi_level": {"−1.5 to 0 eV": 0.79, "−0.3 to 0 eV": 0.69, "0 to 0.3 eV": 0.67, "0 to 1.5 eV": 0.81}, "shares_at_the_fermi_level_percent": {"Ti 3d": 63, "Ni 3d": 23, "Ga 4p": 5, "Ga 4s": 1, "the rest": 8}, "states_at_the_fermi_level_per_eV_per_atom_of_its_element": {"Ti 3d": 0.66, "Ni 3d": 0.48, "Ga 4s": 0.017, "Ga 4p": 0.11}}, "ground_state": {"method": "r²SCAN", "program": "our DFT code", "energy_above_hull_meV_per_atom": 78, "magnetic_order": "ferrimagnetic", "kind_of_order_is_decided_in_this_method": false}, "notes_on_the_results": {"notes": ["Within 1.5 eV of the Fermi level the density of states, per eV and atom and averaged over about 0.1 eV, is highest (1.16) at +0.65 eV. Within 1.5 eV of the Fermi level it is lowest (0.52) at −0.05 eV.", "The remaining notes are on the crystal's structure and ground state.", "The magnetic order is undecided, since most of the net moment is that of Ni spins, alone or in chains or layers, on which the other spins' couplings largely cancel, and no order was obtained that differs only in that these alternate."]}, "run_times": {"this_property": ["Our DFT code, r²SCAN single point with density of states (4 atoms, 845 k-points, 5,184-point k-mesh for the density of states, spin-polarised): 89 s on 4 vCPUs (AMD EPYC).", "Our DFT code, r²SCAN single point with density of states (4 atoms, 2,527 k-points, 5,184-point k-mesh for the density of states, spin-polarised): 51 s on 16 vCPUs (AMD EPYC).", "Together these used 20 vCPU-minutes."]}}